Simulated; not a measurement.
{"formula": "AlO(OH)", "space_group": "Cmc2_1", "property": "orbital make-up of the electronic states", "method": {"name": "r²SCAN+rVV10, with Löwdin's projections of the states", "program": "our DFT code", "known_error": "In our tests on 61 crystals, our DFT code and VASP agreed within 0.05 eV on a centre and 1 point on a share nine times in ten, but another choice of orbitals often changes a share by 10 to 60% of itself, and typically moves a centre by 0.1 eV, or by 0.3 for an early metal's d and 0.7 for a metal's p."}, "notes": ["Our DFT code projects the states on free atoms' orbitals, made orthogonal by Löwdin's method, and our own script averages over energy, so counts and shares are approximate.", "A shell's centre is the mean energy of the middle 80% of its filled states, over all its element's atoms, and its marks are the means around their 10% and 90% points. Its count includes its share of the bonds, so a formally empty shell has one too.", "What a shell has below the lowest energy that is counted, as in the 2s bands of N, O and F, is left out, so its count can be short.", "Energies are from the valence-band top, and states are counted down to −12 eV. A shell may have gaps between its marks, so its centre is a mean and needn't be a level. Weight in a distant band can pull a mark far out, and the centre too.", "The shares of the highest filled and the lowest empty state are means over any states that are degenerate with them. Those within 0.3 eV can differ, since a flatter band nearby can outweigh that state.", "The remaining notes are on the crystal's structure and ground state.", "A real form can lie above another if it is made at high pressure or temperature. DFT can also misrank two forms, as r²SCAN puts rutile above anatase, and hcp Co above bcc.", "The gap in r²SCAN+rVV10 is typically 20 to 30% too narrow, by our tests."], "caution": "Some of these results are doubtful; see the notes after them.", "structure": {"cell": {"a": 2.86, "b": 11.986, "c": 3.696}, "sites": [["Al", "4a", 0, 0.1811, 0], ["O", "4a", 0, 0.2089, 0.5005], ["O", "4a", 0, 0.4214, 0.496], ["H", "4a", 0, 0.479, 0.6886]], "relaxed_in": "r²SCAN+rVV10", "starting_structure": "a measured one from the Crystallography Open Database"}, "values": {"filled_shells": {"Al 3p": {"electrons_per_atom": 0.7, "centre_eV": -4.0, "lower_mark_eV": -6.6, "upper_mark_eV": -1.8}, "O 2p": {"electrons_per_atom": 5.1, "centre_eV": -3.0, "lower_mark_eV": -6.5, "upper_mark_eV": -0.9}, "H 1s": {"electrons_per_atom": 0.4, "centre_eV": -6.43, "lower_mark_eV": -7.2, "upper_mark_eV": -3.9}}, "shares_within_0.3_eV_of_the_valence_band_top_percent": {"O 2p": 98, "Al 3p": 1, "the rest": 1}, "shares_within_0.3_eV_of_the_conduction_band_bottom_percent": {"H 1s": 19, "Al 3p": 10, "O 2p": 3, "the rest": 69}, "shares_of_the_highest_filled_state_percent": {"O 2p": 99, "the rest": 1}, "shares_of_the_lowest_empty_state_percent": {"H 1s": 20, "Al 3p": 6, "O 2p": 1, "the rest": 73}}, "ground_state": {"method": "r²SCAN+rVV10", "program": "our DFT code", "energy_above_hull_meV_per_atom": 14, "magnetic_order": "none"}, "notes_on_the_results": {"notes": ["The rest of the states lies in shells that aren't named, such as most elements' outer s, or in no orbital, as between the atoms. At the conduction-band bottom it is so large that the named shells are a poor description.", "The remaining notes are on the crystal's structure and ground state.", "The crystal lies 14 meV per atom above another structure of this formula, a measured one (COD 9005758) in space group Pnma."]}, "run_times": {"this_property": ["Our DFT code, r²SCAN+rVV10 single point with density of states (8 atoms, 567 k-points, 6,000-point k-mesh for the density of states): 17 s on 16 vCPUs (AMD EPYC)."]}}